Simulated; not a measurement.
{"formula": "YPtCrO6", "space_group": "P-31c", "property": "electric field gradients and quadrupole couplings", "method": {"name": "r²SCAN", "program": "dft", "known_error": "In our tests on 74 crystals, none a known magnet or with a U, 83 quadrupole couplings lay typically 10% from the measured ones, but small ones can be far off, and in four salts with nearly degenerate d orbitals Fe's Mössbauer splittings were mostly 1.6 to 3 times too large."}, "notes": ["The gradients are for atoms at rest. Vzz is the tensor's principal value of largest size. A coupling is the size of eQVzz/h, for the isotope's tabulated quadrupole moment Q (Stone, IAEA, INDC(NDS)-0833, 2021).", "Spin–orbit coupling is left out, which can move the gradients at and beside Pt. In our tests it moved some heavy elements' by next to nothing, and Bi's in Bi₂Se₃ by over half.", "The remaining notes are on the crystal's structure and ground state.", "Without a U, r²SCAN can turn an insulating oxide or halide with moments into a metal.", "r²SCAN can give a metal moments that are too large, or that the real one lacks, and can choose the wrong order."], "caution": "Some of these results are doubtful; see the notes after them.", "values": {"sites": {"Y": {"Vzz_1e21_V_per_m2": -3.18, "asymmetry": 0.66}, "Pt": {"Vzz_1e21_V_per_m2": null}, "Cr": {"Vzz_1e21_V_per_m2": 4.07, "asymmetry": 0.47, "isotope": "53Cr", "quadrupole_coupling_size_MHz": 14.8, "highest_NQR_line_MHz": 7.65}, "O": {"Vzz_1e21_V_per_m2": 9.09, "asymmetry": 0.74, "Vzz_axis": "towards a neighbouring Pt", "isotope": "17O", "quadrupole_coupling_size_MHz": 5.63, "highest_NQR_line_MHz": 1.56}}}, "structure": {"cell": {"a": 5.076, "c": 9.611}, "sites": [["Y", "2b", 0, 0, 0], ["Pt", "2c", "1/3", "2/3", 0.25], ["Cr", "2d", "2/3", "1/3", 0.25], ["O", "12i", 0.015, 0.3718, 0.6405]], "relaxed_in": "r²SCAN", "starting_structure": "a calculated one from the Open Quantum Materials Database"}, "ground_state": {"method": "r²SCAN", "program": "dft", "energy_above_hull_meV_per_atom": 146, "magnetic_order": "ferromagnetic"}, "notes_on_the_results": {"notes": ["In 10²¹ V/m², Vzz comes out as −4.91 (asymmetry 0.49) at Pt. That isn't given as a value, since it's what is left of large parts that cancel, on which our codes have disagreed.", "By Löwdin's projections, O's p orbital along the axis of Vzz holds 1.50 electrons, and the two across it 1.71 each on average. These counts move charge from anions to cations, so they compare only between sites with like neighbours, and to about 0.03 electron. In our tests such counts followed large changes of a gradient, but not always those of about 10%.", "At Y and Cr, a coarser mesh of k-points may change the gradient by up to a quarter, or by 0.04 × 10²¹ V/m² where it is small.", "The gradients are those of the magnetic state, whose order, uneven filling of the orbitals or slight distortion can give a site a gradient or an asymmetry that the structure's symmetry forbids. Where it makes a site's atoms differ, the largest is given. Vzz runs from +7.73 to +9.09 at O. An NQR line leaves out the hyperfine field of that order, which would split it.", "The remaining notes are on the crystal's structure and ground state.", "A distortion to a lower symmetry strains the crystal by up to 0.5% and shifts atoms by up to 0.02 Å, which is averaged out in the structure that is given."]}, "run_times": {"this_property": ["r²SCAN single point with electric field gradients, 2 runs (18 atoms, spin-polarised): 61 s (432 k-points) and 2.6 min (960 k-points) on 16 vCPUs (AMD EPYC).", "r²SCAN single point (18 atoms, 432 k-points, spin-polarised): 72 s on 16 vCPUs (AMD EPYC).", "Together these used 78 vCPU-minutes."]}}